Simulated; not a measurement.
{"subject": "A step of wet etching: the Ge–Ge bond of Ge(GeH₃)(OH)₂–GeH₃, attacked in water by water, helped by F⁻, with 3 further water molecules", "context": "The cluster is a free molecule that stands for one site of germanium, with no lattice to hold it. The etchant is met in ammonium fluoride. Clusters and etchants are crossed systematically, so this needn't be a workable etch, and one step's rate isn't a film's etch rate.", "cluster_smiles": "[OH][Ge:1]([OH])([GeH3])[GeH3:2]", "etchant_smiles": "[OH2:3].[F-]", "numbered_atoms": "1 is the centre, 2 leaves it, and 3 or an atom like it attacks. Protons on N, O, S and halogens are free to move, so the names are of the starting forms.", "total_charge": -1, "method": {"search": "A learned potential (OrbMol-v2), with a correction for the solvent that we fitted to DFT, searched at random for the complexes, intermediates and saddles, with protons passing directly or by way of the other molecules. It kept only paths on which the named etchant breaks the named bond, though a water may bind the centre too, and which leave the cluster's other bonds whole. So an attack by another of the molecules, on another bond or on a capping group may be faster. Most of that search ran on a quicker network that we taught to copy the potential, which then refined the lowest. All structures are closed shells, so no path by way of radicals, or of the solid's own electrons and holes, was searched.", "structures_and_vibrations": "B3LYP-D4 in PySCF, in a C-PCM continuum of water with SMD's radii (but at least 2 Å for metals), then converged the lowest candidates, followed each saddle downhill to both its ends by relaxations in short steps, and gave the vibrations, by differences of its forces. Its basis is def2-SVP on H to F, and def2-TZVP on heavier atoms without the main groups' f functions, with diffuse functions on N, chalcogens and halogens. Every structure, vibration and energy here is from DFT or beyond. ", "energies": "Final energies are single points by PySCF, in the def2-TZVPD basis with density fitting, in SMD's continuum of water at 25 °C, with SMD18's radii for Br and I and at least 2 Å for each metal. Elements past Kr have def2's scalar-relativistic core potentials, and there is no other relativity, no spin–orbit coupling and no counterpoise correction. The second continuum is C-PCM, with 1.2 times the van der Waals radii (1.32 Å for H, and at least 2.4 Å for metals) and no surface tensions. The values in a vacuum are on the same structures. There most ions with two or more negative charges don't bind their last electrons, which only the basis holds in. CCSD(T) is a composite estimate of its basis limit in a vacuum, with ωB97M-V's solvation energy added: Hartree–Fock in quadruple zeta, MP2's correlation extrapolated from triple and quadruple zeta (both by PySCF), and Psi4's DLPNO-CCSD(T) less its local MP2 in triple zeta, with its normal cut-offs, but for a tight one on pairs and looser ones on triples. The bases are jun-cc-pV(n+d)Z for H, B to F and Al to Cl, cc-pwCVnZ for the d block, and aug-cc-pwCVnZ less its highest diffuse shell for the heavier p block, with core potentials from Cu on. The d block's outer cores and the heavier p block's d shells are correlated, and other cores are frozen. On 14 small reactions of ours, the local approximation was 0.014 eV (0.6% of their mean size) from canonical CCSD(T) on average, and at most 0.04 eV (3%), and bound every complex a little too weakly.", "charges_and_bond_orders": "Charges, Wiberg's bond orders (both in intrinsic atomic orbitals) and frontier levels are ωB97M-V's in SMD. Atoms are numbered by their lines in that point's own structure, and angles are in degrees.", "free_energies": "A free energy adds to each method's energy the zero-point and thermal terms of a rigid rotor and harmonic oscillator, with Grimme's free-rotor entropy for soft modes, at 1 mol/L. Each state is the lowest arrangement that was found for it, with no symmetry number or entropy of conformers, so values are for one bond. Changes of conformer and of hydrogen bonds, the moves of protons away from an intermediate's centre or within the reactants' and products' complexes, and a metal's uptake of water are all taken to be fast.", "barriers_and_rates": "The barrier is the largest rise in free energy along the path, from the separate reactants, their complex, or any intermediate that is reached before that rise's top. B3LYP-D4, with estimated thermal terms, judges which minima off the path are so reached. But where such a minimum seemed deep enough to raise the barrier, and its way in lay within about 30 kJ/mol of that top, ωB97M-V at 25 °C settles it for all methods. Every method's barrier is along the path that is lowest by ωB97M-V, which needn't be its own lowest. Rates are Eyring's, with no tunnelling or recrossing. The continuum is that of pure water at 25 °C at every temperature, which is a rough stand-in for a hot or concentrated bath, and its own entropy is counted in the energy. Bringing molecules together costs a gas's entropy here, so a barrier from the separate reactants probably grows too fast with temperature, by roughly 15 kJ/mol in 100 K, and these rates give no reliable activation energy."}, "known_errors": "These calculations missed their check against measurements, in every method. On 31 measured rates of molecules in water, ωB97M-V's barriers are 13 kJ/mol (17%) off on average, which is over a hundredfold in rate. It orders 49 of 53 clearly different pairs of molecules' rates rightly, but its differences are about as far off as the measured ones are large. Against 19 etch rates of Si, Ge and their compounds, each taken as one site's barrier, it's 27 kJ/mol (30%) off, and orders only 16 of 21 clear pairs rightly, so it doesn't predict selectivities. Its 22 activation energies are 30 kJ/mol (51%) too low on average. No molecule tested an oxidation, fluoride's attack on Si, or any bond of Si or Ge but Si–O, and nothing tested HfO₂, ZrO₂, a low-k film or any III–V compound but AlN. For bonds of Ge, ωB97M-V rightly makes SiGe slower than Si in TMAH, but with a barrier 40 kJ/mol (46%) too high. That of Ge in H₂O₂ is 57 (83%) too high, which wrongly makes it slower than Si there, though it really etches far faster. Water's own path also runs in such a bath, so a barrier above water's doesn't mean that this etchant slows the step. In our own tests, three new searches in place of the one, with an earlier and less thorough way of following them up, moved 102 barriers by 4 kJ/mol (6%) on average, 13 of them by over 10, and by at most 26. Converging and vibrating the structures again in a triple-zeta basis on every atom moved 21 smaller cases' barriers by 1.2 kJ/mol (1.4%) on average, and by at most 4. The forces leave out the grid's response. Adding it, on a finer grid, moved 34 structures' free energies by 0.3 kJ/mol on average (0.4% of a typical barrier), and by at most 3.", "separate_reactants": {"about": "The zero of every level is the cluster alone at 1 mol/L, and the etchant together with its waters at 1 mol/L, each in the continuum. The etchant's waters are arranged as in a further search, for forms with fewer hydrogen bonds, whose softer vibrations lower the free energy. ", "cluster": {"centre": "Ge2", "centre's_charge": 0.92, "centre's_neighbours": [{"atoms": "Ge2–Ge5", "group": "GeH₃, which leaves", "length_ang": 2.448, "bond_order": 0.93, "charge": 0.25}, {"atoms": "Ge2–O1", "group": "OH", "length_ang": 1.833, "bond_order": 0.74, "charge": -0.89, "hydrogen_bonds_accepted": 0, "angle_from_the_leaving_atom": 109}, {"atoms": "Ge2–O3", "group": "OH", "length_ang": 1.833, "bond_order": 0.74, "charge": -0.89, "hydrogen_bonds_accepted": 0, "angle_from_the_leaving_atom": 109}, {"atoms": "Ge2–Ge4", "group": "GeH₃", "length_ang": 2.439, "bond_order": 0.95, "charge": 0.28, "angle_from_the_leaving_atom": 123}], "highest_filled_eV": -9.224, "lowest_empty_eV": 0.907}, "etchant_with_its_waters": {"molecules": "F⁻ + 4 H₂O", "highest_filled_eV": -11.175, "imaginary_modes_counted_as_real_per_cm": ["52i", "10i"]}}, "mechanism": "direct: no adduct of the new group was found to lie on the path", "lowest_path_found": [{"point": "the reactants' complex", "molecules": "Ge₃H₈O₂ + F⁻ + 4 H₂O", "free_energy_at_25_C_kJ_per_mol": {"ωB97M-V": 30.4, "PBE0-D3(BJ)": 26.5, "r²SCAN-D4": 22.4, "LC-ωPBE-D3(BJ)": 34.0, "ωB97M-V in C-PCM": 27.0}, "energy_without_thermal_terms_by_ωB97M-V_kJ_per_mol": -52.9, "centre": "Ge2", "centre's_charge": 0.91, "centre's_neighbours": [{"atoms": "Ge2–Ge5", "group": "GeH₃, which leaves", "length_ang": 2.451, "bond_order": 0.92, "charge": 0.23}, {"atoms": "Ge2–O1", "group": "OH", "length_ang": 1.833, "bond_order": 0.73, "charge": -0.87, "hydrogen_bonds_accepted": 1, "angle_from_the_leaving_atom": 108}, {"atoms": "Ge2–O3", "group": "OH", "length_ang": 1.818, "bond_order": 0.77, "charge": -0.91, "hydrogen_bonds_accepted": 0, "angle_from_the_leaving_atom": 110}, {"atoms": "Ge2–Ge4", "group": "GeH₃", "length_ang": 2.439, "bond_order": 0.95, "charge": 0.28, "angle_from_the_leaving_atom": 120}]}, {"point": "saddle 1", "what": "Between the two ends of its descents, Ge2–O9 forms, Ge2–Ge5 breaks and H24 moves from O9 to F7.", "unstable_mode_per_cm": "44i", "that_mode_mostly_changes": ["Ge2–Ge5"], "free_energy_at_25_C_kJ_per_mol": {"ωB97M-V": 130.6, "PBE0-D3(BJ)": 128.6, "r²SCAN-D4": 123.5, "LC-ωPBE-D3(BJ)": 150.1, "ωB97M-V in C-PCM": 113.4}, "energy_without_thermal_terms_by_ωB97M-V_kJ_per_mol": 56.6, "centre": "Ge2", "centre's_charge": 1.29, "centre's_neighbours": [{"atoms": "Ge2–Ge5", "group": "GeH₃, which leaves", "length_ang": 3.408, "bond_order": 0.14, "charge": -0.39}, {"atoms": "Ge2–O1", "group": "OH", "length_ang": 1.801, "bond_order": 0.77, "charge": -0.87, "hydrogen_bonds_accepted": 0, "angle_from_the_leaving_atom": 79}, {"atoms": "Ge2–O3", "group": "OH", "length_ang": 1.833, "bond_order": 0.68, "charge": -0.81, "hydrogen_bonds_accepted": 2, "angle_from_the_leaving_atom": 76}, {"atoms": "Ge2–Ge4", "group": "GeH₃", "length_ang": 2.434, "bond_order": 0.91, "charge": 0.28, "angle_from_the_leaving_atom": 81}, {"atoms": "Ge2–O9", "group": "OH", "length_ang": 1.834, "bond_order": 0.68, "charge": -0.8, "hydrogen_bonds_accepted": 1, "angle_from_the_leaving_atom": 170}], "other_changing_bonds": [{"atoms": "F7–H24", "length_ang": 1.028, "bond_order": 0.53}, {"atoms": "O9–H24", "length_ang": 1.376, "bond_order": 0.28}]}, {"point": "intermediate 1", "what": "an intermediate with the bond broken and a new group on the centre", "molecules": "Ge₂H₆O₃ + GeH₃⁻ + HF + 3 H₂O", "free_energy_at_25_C_kJ_per_mol": {"ωB97M-V": 124.3, "PBE0-D3(BJ)": 118.8, "r²SCAN-D4": 111.6, "LC-ωPBE-D3(BJ)": 142.4, "ωB97M-V in C-PCM": 106.6}, "energy_without_thermal_terms_by_ωB97M-V_kJ_per_mol": 50.7, "centre": "Ge2", "centre's_charge": 1.33, "centre's_neighbours": [{"atoms": "Ge2–Ge5", "group": "GeH₃, which leaves", "length_ang": 4.149, "bond_order": 0, "charge": -0.38}, {"atoms": "Ge2–O1", "group": "OH", "length_ang": 1.79, "bond_order": 0.81, "charge": -0.89, "hydrogen_bonds_accepted": 0, "angle_from_the_leaving_atom": 152}, {"atoms": "Ge2–O3", "group": "OH", "length_ang": 1.816, "bond_order": 0.72, "charge": -0.86, "hydrogen_bonds_accepted": 1, "angle_from_the_leaving_atom": 98}, {"atoms": "Ge2–Ge4", "group": "GeH₃", "length_ang": 2.435, "bond_order": 0.92, "charge": 0.28, "angle_from_the_leaving_atom": 72}, {"atoms": "Ge2–O10", "group": "OH", "length_ang": 1.815, "bond_order": 0.72, "charge": -0.85, "hydrogen_bonds_accepted": 1, "angle_from_the_leaving_atom": 52}]}, {"point": "saddle 2", "what": "Between the two ends of its descents, H25 moves from F7 to O10.", "unstable_mode_per_cm": "121i", "that_mode_mostly_changes": ["F7–H25", "O10–H25"], "free_energy_at_25_C_kJ_per_mol": {"ωB97M-V": 129.9, "PBE0-D3(BJ)": 126.9, "r²SCAN-D4": 115.7, "LC-ωPBE-D3(BJ)": 149.1, "ωB97M-V in C-PCM": 119.6}, "energy_without_thermal_terms_by_ωB97M-V_kJ_per_mol": 56.6, "note": "By ωB97M-V, with the thermal terms, it lies under a neighbouring minimum, and so is no barrier from that side.", "centre": "Ge2", "centre's_charge": 1.33, "centre's_neighbours": [{"atoms": "Ge2–Ge5", "group": "GeH₃, which leaves", "length_ang": 4.215, "bond_order": 0, "charge": -0.36}, {"atoms": "Ge2–O1", "group": "OH", "length_ang": 1.786, "bond_order": 0.82, "charge": -0.88, "hydrogen_bonds_accepted": 0, "angle_from_the_leaving_atom": 149}, {"atoms": "Ge2–O3", "group": "OH", "length_ang": 1.8, "bond_order": 0.76, "charge": -0.87, "hydrogen_bonds_accepted": 1, "angle_from_the_leaving_atom": 82}, {"atoms": "Ge2–Ge4", "group": "GeH₃", "length_ang": 2.431, "bond_order": 0.93, "charge": 0.31, "angle_from_the_leaving_atom": 86}, {"atoms": "Ge2–O10", "group": "OH₂", "length_ang": 1.865, "bond_order": 0.62, "charge": -0.74, "hydrogen_bonds_accepted": 0, "angle_from_the_leaving_atom": 47}], "other_changing_bonds": [{"atoms": "F7–H25", "length_ang": 1.176, "bond_order": 0.37}, {"atoms": "O10–H25", "length_ang": 1.179, "bond_order": 0.45}]}, {"point": "intermediate 2", "what": "an intermediate with the bond broken and a new group on the centre", "molecules": "Ge₂H₇O₃⁺ + GeH₃⁻ + F⁻ + 3 H₂O", "free_energy_at_25_C_kJ_per_mol": {"ωB97M-V": 132.0, "PBE0-D3(BJ)": 127.1, "r²SCAN-D4": 116.2, "LC-ωPBE-D3(BJ)": 150.6, "ωB97M-V in C-PCM": 118.6}, "energy_without_thermal_terms_by_ωB97M-V_kJ_per_mol": 54.1, "centre": "Ge2", "centre's_charge": 1.32, "centre's_neighbours": [{"atoms": "Ge2–Ge5", "group": "GeH₃, which leaves", "length_ang": 4.268, "bond_order": 0, "charge": -0.34}, {"atoms": "Ge2–O1", "group": "OH", "length_ang": 1.785, "bond_order": 0.82, "charge": -0.89, "hydrogen_bonds_accepted": 0, "angle_from_the_leaving_atom": 143}, {"atoms": "Ge2–O3", "group": "OH", "length_ang": 1.784, "bond_order": 0.82, "charge": -0.89, "hydrogen_bonds_accepted": 0, "angle_from_the_leaving_atom": 73}, {"atoms": "Ge2–Ge4", "group": "GeH₃", "length_ang": 2.429, "bond_order": 0.94, "charge": 0.32, "angle_from_the_leaving_atom": 94}, {"atoms": "Ge2–O10", "group": "OH₂", "length_ang": 1.885, "bond_order": 0.58, "charge": -0.72, "hydrogen_bonds_accepted": 0, "angle_from_the_leaving_atom": 45}]}, {"point": "saddle 3", "what": "Between the two ends of its descents, H26 moves from O10 to Ge5.", "unstable_mode_per_cm": "801i", "that_mode_mostly_changes": ["O10–H26", "Ge5–H26"], "free_energy_at_25_C_kJ_per_mol": {"ωB97M-V": 132.0, "PBE0-D3(BJ)": 124.3, "r²SCAN-D4": 110.6, "LC-ωPBE-D3(BJ)": 145.4, "ωB97M-V in C-PCM": 116.4}, "energy_without_thermal_terms_by_ωB97M-V_kJ_per_mol": 60.2, "centre": "Ge2", "centre's_charge": 1.32, "centre's_neighbours": [{"atoms": "Ge2–Ge5", "group": "GeH₃, which leaves", "length_ang": 4.226, "bond_order": 0, "charge": -0.2}, {"atoms": "Ge2–O1", "group": "OH", "length_ang": 1.789, "bond_order": 0.81, "charge": -0.89, "hydrogen_bonds_accepted": 0, "angle_from_the_leaving_atom": 142}, {"atoms": "Ge2–O3", "group": "OH", "length_ang": 1.789, "bond_order": 0.8, "charge": -0.9, "hydrogen_bonds_accepted": 0, "angle_from_the_leaving_atom": 76}, {"atoms": "Ge2–Ge4", "group": "GeH₃", "length_ang": 2.428, "bond_order": 0.94, "charge": 0.31, "angle_from_the_leaving_atom": 95}, {"atoms": "Ge2–O10", "group": "OH₂", "length_ang": 1.865, "bond_order": 0.61, "charge": -0.75, "hydrogen_bonds_accepted": 0, "angle_from_the_leaving_atom": 42}], "other_changing_bonds": [{"atoms": "Ge5–H26", "length_ang": 1.931, "bond_order": 0.45}, {"atoms": "O10–H26", "length_ang": 1.167, "bond_order": 0.46}]}, {"point": "the products' complex", "molecules": "Ge₂H₆O₃ + GeH₄ + F⁻ + 3 H₂O", "free_energy_at_25_C_kJ_per_mol": {"ωB97M-V": 17.0, "PBE0-D3(BJ)": 27.3, "r²SCAN-D4": 14.1, "LC-ωPBE-D3(BJ)": 21.9, "ωB97M-V in C-PCM": 12.6}, "energy_without_thermal_terms_by_ωB97M-V_kJ_per_mol": -55.0, "centre": "Ge2", "centre's_charge": 1.32, "centre's_neighbours": [{"atoms": "Ge2–Ge5", "group": "GeH₄, which leaves", "length_ang": 4.348, "bond_order": 0, "charge": 0.39}, {"atoms": "Ge2–O1", "group": "OH", "length_ang": 1.804, "bond_order": 0.76, "charge": -0.91, "hydrogen_bonds_accepted": 0}, {"atoms": "Ge2–O3", "group": "OH", "length_ang": 1.807, "bond_order": 0.76, "charge": -0.91, "hydrogen_bonds_accepted": 0}, {"atoms": "Ge2–Ge4", "group": "GeH₃", "length_ang": 2.427, "bond_order": 0.94, "charge": 0.28}, {"atoms": "Ge2–O10", "group": "OH", "length_ang": 1.799, "bond_order": 0.78, "charge": -0.91, "hydrogen_bonds_accepted": 0}]}], "barrier": {"at_25_C_kJ_per_mol": {"ωB97M-V": 132.0, "PBE0-D3(BJ)": 128.6, "r²SCAN-D4": 123.5, "LC-ωPBE-D3(BJ)": 150.6, "ωB97M-V in C-PCM": 119.6}, "range_over_the_methods_kJ_per_mol": 31.0, "that_range_as_percent_of_ωB97M-V's_barrier": 23, "by_ωB97M-V_it_runs": "from the separate reactants to saddle 3", "its_parts_by_ωB97M-V_kJ_per_mol": {"energy_in_a_vacuum": -38.1, "the_continuum": 98.3, "zero_point_energy": 0.3, "thermal_enthalpy": -10.2, "minus_T_times_entropy": 81.7}, "the_same_rise_by_the_structures'_B3LYP-D4_kJ_per_mol": 134.1}, "rates": [{"celsius": 25, "barrier_by_ωB97M-V_kJ_per_mol": 132.0, "log10_of_the_rate_per_second_with_1_mol_per_L_of_etchant": {"ωB97M-V": -10.3, "PBE0-D3(BJ)": -9.7, "r²SCAN-D4": -8.8, "LC-ωPBE-D3(BJ)": -13.6, "ωB97M-V in C-PCM": -8.2}, "log10_of_the_dilute_rate_constant_from_the_separate_reactants_by_ωB97M-V_L_per_mol_s": -10.3}, {"celsius": 80, "barrier_by_ωB97M-V_kJ_per_mol": 146.2, "log10_of_the_rate_per_second_with_1_mol_per_L_of_etchant": {"ωB97M-V": -8.8, "PBE0-D3(BJ)": -8.1, "r²SCAN-D4": -7.3, "LC-ωPBE-D3(BJ)": -11.4, "ωB97M-V in C-PCM": -6.9}}], "another_path": {"mechanism": "associative: the centre takes a new group, and the bond breaks afterwards", "points": ["the reactants' complex", {"point": "saddle 4", "what": "Between the two ends of its descents, Ge2–O10 forms, H19 moves from O6 to F7 and H26 moves from O10 to O6.", "unstable_mode_per_cm": "279i", "that_mode_mostly_changes": ["O10–H26", "O6–H19", "F7–H19", "O6–H26"], "free_energy_at_25_C_kJ_per_mol": {"ωB97M-V": 101.7, "PBE0-D3(BJ)": 94.6, "r²SCAN-D4": 83.7, "LC-ωPBE-D3(BJ)": 105.9, "ωB97M-V in C-PCM": 86.2}, "energy_without_thermal_terms_by_ωB97M-V_kJ_per_mol": 26.7, "note": "By ωB97M-V, with the thermal terms, it lies under a neighbouring minimum, and so is no barrier from that side.", "centre": "Ge2", "centre's_charge": 0.94, "centre's_neighbours": [{"atoms": "Ge2–Ge5", "group": "GeH₃, which leaves", "length_ang": 2.445, "bond_order": 0.92, "charge": 0.23}, {"atoms": "Ge2–O1", "group": "OH", "length_ang": 1.936, "bond_order": 0.57, "charge": -0.96, "hydrogen_bonds_accepted": 0, "angle_from_the_leaving_atom": 98}, {"atoms": "Ge2–O3", "group": "OH", "length_ang": 1.854, "bond_order": 0.67, "charge": -0.85, "hydrogen_bonds_accepted": 1, "angle_from_the_leaving_atom": 115}, {"atoms": "Ge2–Ge4", "group": "GeH₃", "length_ang": 2.442, "bond_order": 0.93, "charge": 0.24, "angle_from_the_leaving_atom": 127}, {"atoms": "Ge2–O10", "group": "OH", "length_ang": 2.17, "bond_order": 0.33, "charge": -0.82, "hydrogen_bonds_accepted": 2, "angle_from_the_leaving_atom": 87}], "other_changing_bonds": [{"atoms": "O6–H19", "length_ang": 1.23, "bond_order": 0.41}, {"atoms": "O6–H26", "length_ang": 1.088, "bond_order": 0.56}, {"atoms": "F7–H19", "length_ang": 1.122, "bond_order": 0.42}, {"atoms": "O10–H26", "length_ang": 1.381, "bond_order": 0.29}]}, {"point": "intermediate 3", "what": "an adduct", "molecules": "Ge₃H₉O₃⁻ + HF + 3 H₂O", "free_energy_at_25_C_kJ_per_mol": {"ωB97M-V": 102.6, "PBE0-D3(BJ)": 96.9, "r²SCAN-D4": 86.0, "LC-ωPBE-D3(BJ)": 108.2, "ωB97M-V in C-PCM": 81.9}, "energy_without_thermal_terms_by_ωB97M-V_kJ_per_mol": 19.0, "centre": "Ge2", "centre's_charge": 0.95, "centre's_neighbours": [{"atoms": "Ge2–Ge5", "group": "GeH₃, which leaves", "length_ang": 2.448, "bond_order": 0.92, "charge": 0.22}, {"atoms": "Ge2–O1", "group": "OH", "length_ang": 2.009, "bond_order": 0.47, "charge": -0.92, "hydrogen_bonds_accepted": 1, "angle_from_the_leaving_atom": 95}, {"atoms": "Ge2–O3", "group": "OH", "length_ang": 1.866, "bond_order": 0.65, "charge": -0.83, "hydrogen_bonds_accepted": 1, "angle_from_the_leaving_atom": 116}, {"atoms": "Ge2–Ge4", "group": "GeH₃", "length_ang": 2.45, "bond_order": 0.92, "charge": 0.21, "angle_from_the_leaving_atom": 123}, {"atoms": "Ge2–O10", "group": "OH", "length_ang": 2.005, "bond_order": 0.48, "charge": -0.9, "hydrogen_bonds_accepted": 1, "angle_from_the_leaving_atom": 92}]}, {"point": "saddle 5", "what": "Between the two ends of its descents, Ge2–Ge5 breaks.", "unstable_mode_per_cm": "69i", "that_mode_mostly_changes": ["Ge2–Ge5"], "free_energy_at_25_C_kJ_per_mol": {"ωB97M-V": 133.5, "PBE0-D3(BJ)": 128.4, "r²SCAN-D4": 120.5, "LC-ωPBE-D3(BJ)": 153.5, "ωB97M-V in C-PCM": 111.5}, "energy_without_thermal_terms_by_ωB97M-V_kJ_per_mol": 52.8, "centre": "Ge2", "centre's_charge": 1.27, "centre's_neighbours": [{"atoms": "Ge2–Ge5", "group": "GeH₃, which leaves", "length_ang": 3.33, "bond_order": 0.2, "charge": -0.37}, {"atoms": "Ge2–O1", "group": "OH", "length_ang": 1.818, "bond_order": 0.72, "charge": -0.84, "hydrogen_bonds_accepted": 1, "angle_from_the_leaving_atom": 79}, {"atoms": "Ge2–O3", "group": "OH", "length_ang": 1.83, "bond_order": 0.69, "charge": -0.83, "hydrogen_bonds_accepted": 1, "angle_from_the_leaving_atom": 79}, {"atoms": "Ge2–Ge4", "group": "GeH₃", "length_ang": 2.434, "bond_order": 0.91, "charge": 0.29, "angle_from_the_leaving_atom": 81}, {"atoms": "Ge2–O10", "group": "OH", "length_ang": 1.836, "bond_order": 0.69, "charge": -0.85, "hydrogen_bonds_accepted": 1, "angle_from_the_leaving_atom": 170}], "other_imaginary_modes_counted_as_real_per_cm": ["22i"]}, "intermediate 1", "saddle 2", "intermediate 2", "saddle 3", "the products' complex"], "barrier_at_25_C_kJ_per_mol": {"ωB97M-V": 133.5, "PBE0-D3(BJ)": 128.4, "r²SCAN-D4": 120.5, "LC-ωPBE-D3(BJ)": 153.5, "ωB97M-V in C-PCM": 119.6}}, "net_reaction": {"about": "That bond's reaction with the neutral reagent, between separate molecules in the continuum with no explicit water, each at 1 mol/L but for water, which is pure. Against eight measured equilibria, ωB97M-V's net reactions are 28 kJ/mol (109%) too favourable for the four in which HF replaces a borate's OH, and 6 (47%) off on average for the rest.", "smiles": "O + [OH][Ge]([OH])([GeH3])[GeH3] >> [GeH4] + [OH][Ge]([OH])([OH])[GeH3]", "free_energy_at_25_C_kJ_per_mol": {"ωB97M-V": -26.6, "PBE0-D3(BJ)": -15.2, "r²SCAN-D4": -27.3, "LC-ωPBE-D3(BJ)": -22.6, "CCSD(T)": -22.3, "ωB97M-V in C-PCM": -28.3}, "energy_without_thermal_terms_by_ωB97M-V_kJ_per_mol": -6.7}, "other_saddles_or_held_points": {"about": "These are the structures' own B3LYP-D4 energies, with no thermal terms, above the reactants' complex. None is on the paths above.", "list": [{"between": ["the reactants' complex", "an adduct"], "is_a_saddle": true, "energy_kJ_per_mol": 81.8, "changing_bonds_ang": ["Ge–O 2.76"]}]}, "starts_in_the_search": 8703, "series": ["Ge–GeH₃, with OH or GeH₃ on the centre, in which what changes is the number of GeH₃ groups on the centre", "Ge(GeH₃)–GeH₃, with H or OH on the centre, in which what changes is the number of OH groups on the centre", "Ge(GeH₃)–GeH₃, with OH or F on the centre, in which what changes is the number of F groups on the centre", "M(OH)₂ with two M′H₃ groups, one of which leaves, in which what changes is the elements M and M′", "Ge(GeH₃)(OH)₂–GeH₃ with each etchant"], "structures_ang": {"the separate cluster": ["O -1.349 -1.132 1.211", "Ge -0.415 0.057 0.174", "O -1.645 1.314 -0.341", "Ge 1.050 1.229 1.732", "Ge 0.430 -1.097 -1.813", "H -1.805 -1.797 0.670", "H -2.152 1.022 -1.116", "H 0.211 1.858 2.860", "H 2.054 0.228 2.332", "H 1.812 2.332 0.977", "H 1.154 -0.086 -2.721", "H 1.410 -2.206 -1.389", "H -0.755 -1.722 -2.577"], "the reactants' complex": ["O -1.397 -0.450 -1.034", "Ge -0.281 1.004 -1.022", "O 0.039 1.358 0.732", "Ge -1.602 2.875 -1.858", "Ge 1.806 0.384 -2.148", "O 3.495 -0.532 1.387", "F 0.933 -0.843 1.911", "O -1.329 -1.089 3.204", "O -3.142 -0.428 1.154", "O 0.208 -2.457 -0.021", "H -0.881 -1.249 -0.759", "H 0.414 0.560 1.187", "H -2.920 2.977 -1.066", "H -1.916 2.656 -3.349", "H -0.804 4.181 -1.696", "H 2.831 1.526 -2.000", "H 2.398 -0.903 -1.540", "H 1.537 0.148 -3.648", "H 3.542 -0.539 0.419", "H 2.532 -0.654 1.587", "H -1.413 -2.018 3.467", "H -0.446 -1.029 2.750", "H -2.531 -0.670 1.885", "H -2.564 -0.409 0.358", "H 0.526 -1.875 0.722", "H 0.965 -2.521 -0.622"], "saddle 1": ["O 0.933 -2.399 -0.155", "Ge 0.358 -0.719 -0.458", "O -0.364 -0.024 1.077", "Ge -0.746 -0.029 -2.515", "Ge -2.595 -2.380 -0.095", "O 1.732 2.674 -0.866", "F 3.517 -0.366 1.481", "O -0.450 2.721 0.780", "O 2.018 0.052 -0.352", "O 1.346 -0.132 3.294", "H 0.144 -2.973 -0.178", "H -1.261 -0.384 1.224", "H -2.135 0.490 -2.122", "H 0.089 1.085 -3.174", "H -0.845 -1.258 -3.428", "H -3.161 -3.661 0.674", "H -3.922 -2.107 -0.939", "H -2.973 -1.347 1.081", "H 0.910 2.788 -0.324", "H 1.440 2.761 -1.787", "H -0.498 1.747 0.931", "H -1.283 2.947 0.340", "H 1.985 1.026 -0.569", "H 2.879 -0.190 0.694", "H 2.194 -0.223 2.821", "H 0.689 -0.099 2.564"], "intermediate 1": ["O -1.051 1.724 -2.097", "Ge -0.034 1.083 -0.771", "O -1.175 0.995 0.639", "Ge 1.946 2.443 -0.377", "Ge 2.945 -1.396 0.711", "O -3.246 -0.522 -0.109", "F -3.610 0.655 -2.142", "O -1.613 -2.513 -0.890", "O 0.200 0.139 2.837", "O 0.320 -0.633 -1.243", "H -1.951 1.332 -2.141", "H -0.706 0.678 1.455", "H 2.987 2.101 -1.451", "H 1.537 3.922 -0.462", "H 2.469 2.102 1.025", "H 2.619 -0.914 2.214", "H 4.359 -0.648 0.676", "H 3.553 -2.800 1.185", "H -2.758 -1.348 -0.381", "H -2.526 0.040 0.297", "H -1.825 -2.895 -1.755", "H -0.880 -1.866 -1.063", "H -3.490 0.112 -1.236", "H -0.250 -0.594 3.285", "H 1.051 -0.245 2.538", "H 1.130 -0.952 -0.746"], "saddle 2": ["O -2.558 0.079 -0.521", "Ge -0.916 0.769 -0.655", "O -0.338 1.157 1.005", "Ge -0.760 2.583 -2.266", "Ge 3.205 0.199 -1.339", "O 1.552 -0.614 1.876", "F 0.149 -2.470 0.401", "O -2.105 0.188 2.985", "O -2.361 -2.045 1.251", "O 0.105 -0.709 -1.161", "H -2.585 -0.690 0.100", "H 0.387 0.548 1.312", "H -1.785 3.651 -1.862", "H -1.073 1.994 -3.647", "H 0.674 3.117 -2.190", "H 3.700 1.699 -1.557", "H 3.747 0.092 0.169", "H 4.485 -0.490 -1.993", "H 2.332 -0.430 1.320", "H 1.131 -1.393 1.453", "H -2.292 -0.658 2.532", "H -1.519 0.645 2.344", "H -2.927 -2.829 1.190", "H -1.456 -2.339 0.993", "H 0.124 -1.610 -0.401", "H 1.084 -0.444 -1.339"], "intermediate 2": ["O -2.680 0.190 -0.635", "Ge -1.105 0.990 -0.893", "O -0.514 1.746 0.611", "Ge -1.002 2.481 -2.809", "Ge 3.110 0.333 -0.757", "O 1.505 -1.614 2.020", "F -0.209 -2.464 0.129", "O -0.592 0.068 2.741", "O -2.350 -1.635 1.384", "O 0.033 -0.485 -1.182", "H -2.656 -0.461 0.112", "H -0.542 1.139 1.402", "H -1.957 3.652 -2.545", "H -1.428 1.670 -4.038", "H 0.454 2.949 -2.916", "H 3.539 1.853 -0.544", "H 3.587 -0.152 0.695", "H 4.445 -0.114 -1.502", "H 2.186 -1.111 1.537", "H 0.935 -1.999 1.312", "H -1.321 -0.517 2.442", "H 0.215 -0.478 2.583", "H -1.594 -2.106 0.946", "H -2.999 -2.313 1.626", "H -0.099 -1.396 -0.584", "H 1.040 -0.228 -1.134"], "saddle 3": ["O -2.670 0.163 -0.665", "Ge -1.093 0.975 -0.895", "O -0.572 1.765 0.624", "Ge -1.001 2.494 -2.786", "Ge 3.077 0.301 -0.742", "O 1.479 -1.608 2.070", "F -0.173 -2.468 0.187", "O -0.639 0.068 2.752", "O -2.332 -1.662 1.351", "O 0.098 -0.435 -1.161", "H -2.647 -0.495 0.076", "H -0.590 1.156 1.412", "H -1.936 3.675 -2.497", "H -1.449 1.716 -4.030", "H 0.458 2.952 -2.912", "H 3.518 1.818 -0.706", "H 3.627 -0.124 0.686", "H 4.260 -0.275 -1.617", "H 2.172 -1.112 1.601", "H 0.914 -1.988 1.349", "H -1.353 -0.526 2.434", "H 0.178 -0.467 2.607", "H -1.543 -2.108 0.929", "H -2.961 -2.362 1.579", "H -0.045 -1.303 -0.593", "H 1.225 -0.151 -1.052"], "the products' complex": ["O -1.981 0.375 -0.429", "Ge -0.616 1.539 -0.623", "O -0.849 2.856 0.592", "Ge -0.580 2.448 -2.873", "Ge 0.443 -2.457 -1.968", "O -0.185 1.891 3.098", "F 0.826 -0.349 2.212", "O 2.340 -2.437 1.646", "O -1.552 -1.307 1.715", "O 0.916 0.691 -0.215", "H -1.854 -0.231 0.345", "H -0.624 2.551 1.508", "H 0.630 3.386 -3.001", "H -1.884 3.227 -3.105", "H -0.466 1.285 -3.869", "H 1.913 -2.254 -1.556", "H -0.038 -1.244 -2.779", "H -0.424 -2.625 -0.711", "H 0.520 2.412 3.511", "H 0.248 1.038 2.825", "H 1.778 -1.650 1.862", "H 2.267 -2.528 0.684", "H -0.633 -0.998 1.940", "H -1.429 -2.187 1.328", "H 0.898 0.297 0.697", "H 0.337 -3.728 -2.833"], "saddle 4": ["O 0.013 3.185 -0.420", "Ge 0.080 1.392 0.308", "O -0.426 0.653 -1.316", "Ge 2.486 1.476 0.720", "Ge -1.704 1.608 1.966", "O 1.729 -2.053 -0.495", "F 0.614 -3.169 -2.238", "O -1.624 -1.607 -2.284", "O -2.149 -2.095 0.469", "O 0.160 -0.707 0.855", "H -0.902 3.481 -0.540", "H -0.500 1.380 -1.953", "H 3.225 0.635 -0.346", "H 2.815 0.871 2.101", "H 3.052 2.912 0.673", "H -2.004 3.089 2.294", "H -3.003 0.964 1.436", "H -1.321 0.893 3.279", "H 1.153 -2.629 -1.416", "H 2.377 -1.431 -0.863", "H -0.863 -2.223 -2.355", "H -1.213 -0.773 -1.947", "H -1.328 -1.587 0.699", "H -2.151 -2.038 -0.509", "H 0.443 -0.773 1.779", "H 1.044 -1.455 0.102"], "intermediate 3": ["O 0.535 -2.075 0.940", "Ge -0.631 -0.869 -0.166", "O 0.902 -0.692 -1.215", "Ge -1.051 0.647 1.713", "Ge -2.195 -2.623 -0.852", "O 2.536 -0.745 2.202", "F 2.992 1.778 1.041", "O -0.516 2.896 -1.125", "O 1.911 1.744 -1.071", "O -1.474 0.461 -1.408", "H 0.000 -2.510 1.620", "H 1.566 -1.313 -0.876", "H -1.178 -0.161 3.025", "H 0.097 1.660 1.902", "H -2.357 1.452 1.529", "H -2.090 -2.863 -2.377", "H -3.652 -2.197 -0.555", "H -1.947 -3.974 -0.143", "H 1.566 0.805 -1.170", "H 1.790 -1.201 1.726", "H -0.709 3.403 -1.927", "H -0.935 1.988 -1.272", "H 1.081 2.296 -1.082", "H 2.494 1.788 0.100", "H -1.369 0.181 -2.330", "H 2.634 0.126 1.772"], "saddle 5": ["O 0.964 -0.889 -1.031", "Ge 0.771 0.716 -0.199", "O -0.362 0.563 1.230", "Ge 2.594 2.322 -0.063", "Ge 2.736 -0.875 1.968", "O -2.395 -1.181 0.879", "F -4.221 0.059 -0.037", "O -1.425 -2.240 -1.424", "O -2.690 0.065 -2.423", "O -0.466 1.316 -1.416", "H 1.603 -1.405 -0.506", "H 0.139 0.295 2.019", "H 2.233 3.587 -0.870", "H 2.796 2.663 1.420", "H 3.840 1.641 -0.646", "H 3.047 -2.432 2.125", "H 2.080 -0.702 3.416", "H 4.188 -0.373 2.393", "H -2.054 -1.697 0.097", "H -1.664 -0.532 1.065", "H -1.920 -1.550 -1.923", "H -0.530 -1.839 -1.318", "H -3.431 -0.479 0.391", "H -3.345 0.136 -1.702", "H -1.903 0.552 -2.078", "H -0.584 2.277 -1.367"]}, "run_times": ["search by a learned potential (OrbMol-v2) plus a model of solvation (26 atoms): 747 s on 32 vCPUs (Intel Xeon).", "convergence of saddles, with the descents to their ends, by B3LYP-D4 in C-PCM water, in PySCF, 7 runs (26 atoms): 333 to 1,068 s each on 8 vCPUs (AMD EPYC, Intel Xeon).", "relaxation of the lowest candidates by B3LYP-D4 in C-PCM water, in PySCF, 5 runs (26 atoms): 370 to 689 s each on 8 vCPUs (AMD EPYC, Intel Xeon).", "vibrations by B3LYP-D4 in C-PCM water, in PySCF, 10 runs (26 atoms): 533 to 801 s each on 32 vCPUs (AMD EPYC, Intel Xeon).", "search by a learned potential (OrbMol-v2) plus a model of solvation, 3 runs (11 to 13 atoms): 85 to 417 s each on 16 vCPUs (AMD EPYC, Intel Xeon).", "relaxation of the lowest candidates by B3LYP-D4 in C-PCM water, in PySCF, 5 runs (3 to 13 atoms): 17 to 264 s each on 4 vCPUs (AMD EPYC).", "vibrations by B3LYP-D4 in C-PCM water, in PySCF (13 atoms): 180 s on 16 vCPUs (Intel Xeon).", "vibrations by B3LYP-D4 in C-PCM water, in PySCF, 4 runs (3 to 13 atoms): 7 to 210 s each on 4 vCPUs (AMD EPYC).", "search by a learned potential (OrbMol-v2) plus a model of solvation, 2 runs (3 to 5 atoms): 10 to 15 s each on 4 vCPUs (AMD EPYC).", "def2-TZVPD single points in PySCF, in four functionals in SMD water, and in ωB97M-V also in C-PCM and a vacuum, 10 runs (26 atoms): 533 to 669 s each on 8 vCPUs (AMD EPYC, Intel Xeon).", "def2-TZVPD single points in PySCF, in four functionals in SMD water, and in ωB97M-V also in C-PCM and a vacuum, 5 runs (3 to 13 atoms): 18 to 161 s each on 4 vCPUs (AMD EPYC)."]}